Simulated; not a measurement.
{"formula": "CaZn2", "space_group": "P6/mmm", "property": "relaxed structure and formation energy", "method": {"name": "r²SCAN", "program": "dft", "known_error": "On alloys and other crystals with few anions or none in our tests, it missed measured formation enthalpies by 0.05 eV per atom and volumes by 1.5% on average. Its competing phases and elements may have used any of our builds. Put on one zero, their energies agreed within 0.13 meV per atom in nine of ten, but about one magnetic run in fifty ended in another state."}, "notes": ["A learned potential took the relaxation's first steps, and DFT finished it. No distortion of lower symmetry was looked for, except any that an order of spins or orbitals brings, so the crystal may be unstable against one.", "The hull is built from a list of measured and predicted phases of these elements, in the same method. Most of those were relaxed by a learned potential and then loosely by DFT, which in a few left the potential's cell as it was.", "The states at the Fermi level are averaged over about 0.1 eV.", "The formation energy is relative to fcc Ca and hcp Zn."], "values": {"formation_energy_eV_per_atom": -0.289, "energy_above_hull_meV_per_atom": 28, "cohesive_energy_eV_per_atom": 1.96, "band_gap_eV": 0.0, "states_at_fermi_level_per_eV_per_atom": 0.62, "unenhanced_sommerfeld_coefficient_mJ_per_K2_per_mol_of_atoms": 1.47, "density_g_per_cm3": 4.4, "volume_Å3_per_atom": 21.5, "magnetic_order": "none", "dimensions_of_bonding": 3, "is_polar": false, "nearest_neighbours_Å": {"Zn–Zn": 2.56, "Ca–Zn": 3.18}, "neighbours": {"Ca": "12 Zn at 3.18 Å and 2 Ca at 3.79 Å", "Zn": "3 Zn at 2.56 Å and 6 Ca at 3.18 Å"}, "lowest_mixture_of_other_formulas": [{"formula": "Ca2Zn3", "space_group": "Immm", "share_of_atoms": 0.625, "formation_energy_eV_per_atom": -0.287, "structure_is_from": "Alexandria"}, {"formula": "Ca2Zn7", "space_group": "R-3m", "share_of_atoms": 0.375, "formation_energy_eV_per_atom": -0.275, "structure_is_from": "Alexandria"}], "energy_above_that_mixture_meV_per_atom": -6}, "measured": ["Measured on CaZn2 (Imma): formation enthalpy -22.5 kcal/mol (298 K).", "Measured on CaZn2 (Imma): formation enthalpy -22.5 kcal/mol, or -0.325 eV/atom (298 K)."], "structure": {"cell": {"a": 4.431, "c": 3.794}, "sites": [["Ca", "1a", 0, 0, 0], ["Zn", "2d", "1/3", "2/3", 0.5]], "relaxed_in": "r²SCAN", "before_relaxation": {"source": "a calculated one from the Alexandria database", "space_group": "P6/mmm", "cell": {"a": 4.486, "c": 3.805}, "sites": [["Ca", "1a", 0, 0, 0], ["Zn", "2d", "1/3", "2/3", 0.5]]}}, "notes_on_the_results": {"notes": ["The crystal lies 28 meV per atom above another structure of this formula, one from the Materials Project in space group Imma. That structure has a formation energy of −0.318 eV per atom and 20.6 Å³ per atom, and is listed with 6 atoms in its primitive cell. On its own mesh of k-points, that structure's gap is zero in r²SCAN. The Materials Project or the COD lists a sample in that space group.", "The relaxed crystal is itself among the listed phases, one built by analogy with a form of CaHg₂.", "No lower state came from starting with parallel or opposed spins. The first, coarse run had moments, which died in the relaxation."]}, "run_times": {"relaxation_and_ground_state": ["The learned potential PET-MAD, first guess at the structure, which DFT may not use (3 atoms): 10 s on 4 vCPUs (Intel Xeon).", "r²SCAN single point, 9 runs: from 4 s (3 atoms, 150 k-points, spin-polarised) to 13 s (6 atoms, 320 k-points, spin-polarised, light settings) on 4 vCPUs (AMD EPYC), summing to 65 s.", "r²SCAN relaxation (3 atoms, 810 k-points, spin-polarised, 5 steps): 10 s on 4 vCPUs (AMD EPYC).", "r²SCAN relaxation (3 atoms, 4,050 k-points, 5 steps): 6 s on 16 vCPUs (AMD EPYC).", "r²SCAN single point with band energies (3 atoms, 891 k-points, bands at 263 k-points): 7 s on 4 vCPUs (AMD EPYC).", "Together these used 7.7 vCPU-minutes."]}}